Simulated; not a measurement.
{"formula": "Hf3ZrO8", "space_group": "P1", "property": "surface energy and band edges", "of": {"face": "(1 1 -1)", "terminations": ["O, with O at 0.30 Å and O at 0.42 Å beneath it as cut", "2 O, with O at 0.35 Å beneath it as cut"]}, "method": {"name": "r²SCAN on a slab", "program": "dft"}, "notes": ["The cut breaks 11.0 Hf–O (2.03 to 2.23 Å) and 4.4 Zr–O (2.16 to 2.26 Å) bonds per nm², for the two new faces together.", "The slab's two sides differ, so its energy and stress are their means, and any pair of numbers is in the order of the terminations.", "The slab is bare and stoichiometric. A learned potential (PET-OMat) chose its cut.", "The values leave out spin–orbit coupling.", "The remaining notes are on the crystal's structure and ground state.", "The gap in r²SCAN is typically 20 to 30% too narrow, by our tests."], "caution": "Some of these results are doubtful; see the notes after them.", "structure": {"cell": {"a": 5.041, "b": 5.069, "c": 5.256, "alpha": 90.09, "beta": 90.01, "gamma": 90.15}, "sites": [["Hf", "1a", 0, 0, 0], ["Hf", "1a", 0, 0.5007, 0.4353], ["Hf", "1a", 0.5346, 0.5004, 0.9356], ["Zr", "1a", 0.5329, 0.0008, 0.4989], ["O", "1a", 0.1954, 0.1417, 0.3358], ["O", "1a", 0.2008, 0.6429, 0.1035], ["O", "1a", 0.3369, 0.1406, 0.8374], ["O", "1a", 0.3373, 0.6371, 0.6027], ["O", "1a", 0.7301, 0.2514, 0.1981], ["O", "1a", 0.7312, 0.7498, 0.2353], ["O", "1a", 0.8069, 0.2504, 0.7001], ["O", "1a", 0.8076, 0.7491, 0.7367]], "relaxed_in": "r²SCAN", "starting_structure": "an ordered model of a disordered alloy, made by putting other elements into a structure from the Materials Project or the Crystallography Open Database and relaxing it with the learned potential PET-OMat", "slab": {"atoms": 72, "thickness_A": 17.7, "surface_cell": {"a": 7.16, "b": 7.28, "gamma": 119.3}}}, "values": {"mean_surface_energy_J_per_m2": null, "ionisation_energy_eV": null, "electron_affinity_eV": null}, "ground_state": {"method": "r²SCAN", "program": "dft", "energy_above_hull_meV_per_atom": 20, "magnetic_order": "none"}, "notes_on_the_results": {"notes": ["As cut, the slab has an electric field inside, from a polar cut or from charge that passes between its sides, and it wasn't relaxed. Another termination of this face needn't have one. Such a field tilts a slab's levels, and makes its energy depend on its thickness. So its figures are unreliable, and none is given as a value."], "on_the_method": {"known_error": "None applies, since it gives no value."}}, "run_times": {"this_property": ["The learned potential PET-OMat, first guess at the structure, which DFT may not use (12 atoms): 9 s on 4 vCPUs (Intel Xeon).", "The learned potential PET-OMat, screening and relaxations of candidate slabs, 6 runs (at most 128 atoms): from 92 s (1 face) to 3.4 min (12 faces) on 16 vCPUs, summing to 12 min.", "r²SCAN single point, 24 runs: from 20 s (36 atoms, 16 k-points, cell with vacuum) to 17 min (144 atoms, 40 k-points, cell with vacuum) on 16 vCPUs (AMD EPYC), summing to 84 min.", "r²SCAN single point, 10 runs: from 10 s (12 atoms, 80 k-points) to 55 s (24 atoms, 54 k-points) on 4 vCPUs, summing to 3.6 min.", "r²SCAN relaxation in a fixed cell, 2 runs (12 k-points, cell with vacuum): 30 s (36 atoms, 6 steps) and 85 s (60 atoms, 8 steps) on 16 vCPUs (AMD EPYC).", "r²SCAN single point with band energies (60 atoms, 12 k-points, bands at 29 k-points, cell with vacuum): 79 s on 16 vCPUs (AMD EPYC).", "r²SCAN single point with band energies, 2 runs (12 atoms, bands at 1 k-point): 8 s (36 k-points) and 9 s (48 k-points) on 4 vCPUs (AMD EPYC).", "HSE06 single point with band energies (12 atoms, 36 k-points, bands at 2 k-points): 36 s on 16 vCPUs (AMD EPYC).", "HSE06 single point (36 atoms, 6 k-points, cell with vacuum): 8.5 min on 16 vCPUs (AMD EPYC).", "Together these used 29 vCPU-hours.", "These runs were for 10 cuts of its faces together."]}}